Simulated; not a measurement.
{"formula": "Ti3InN", "space_group": "Cmmm", "property": "surface energy and work function", "of": {"face": "(0 1 0)", "terminations": ["2 In, with 2 Ti at 1.62 Å beneath it as cut", "2 Ti, with Ti at 0.96 Å beneath it as cut"]}, "method": {"name": "r²SCAN on a slab", "program": "dft", "known_error": "In our r²SCAN tests on four faces of Fe and Ni, work functions were 0.25 to 1.0 eV too low, and Fe's mean surface energy matched measurement; other magnets' are untested."}, "notes": ["The slab was started in the crystal's magnetic order, and no other was tried at the face.", "The surface stress is rough: in our test on one face of a metal, it went from 0.8 to 1.9 N/m with the mesh and the thickness.", "The cut breaks 34.5 Ti–In (2.87 to 3.26 Å) and 7.7 Ti–Ti (3.25 Å) bonds per nm², for the two new faces together.", "The slab's two sides differ, so its energy and stress are their means, and any pair of numbers is in the order of the terminations.", "The slab is bare and stoichiometric. A learned potential (PET-OMat) chose its cut and starting positions, from which r²SCAN relaxed it, with its middle held. A reconstruction may have been missed, and no other thickness was tried."], "caution": "The crystal's structure or ground state is in some doubt; see the notes after the results.", "values": {"mean_surface_energy_J_per_m2": 1.77, "work_function_eV": [4.3, 3.95], "mean_tensile_surface_stress_averaged_over_directions_N_per_m": 2.5, "outer_atoms_move_out_from_slab_middle_A": [{"In": 0.03}, {"Ti": -0.05}]}, "structure": {"cell": {"a": 8.454, "b": 11.688, "c": 3.09}, "sites": [["Ti", "4i", 0, 0.2788, 0], ["Ti", "8q", 0.2129, 0.139, 0.5], ["In", "2a", 0, 0, 0], ["In", "2c", 0.5, 0, 0.5], ["N", "4e", 0.25, 0.25, 0]], "relaxed_in": "r²SCAN", "starting_structure": "a calculated one from the Alexandria database", "slab": {"atoms": 20, "thickness_A": 11.7, "surface_cell": {"a": 3.09, "b": 8.45, "gamma": 90.0}}}, "ground_state": {"method": "r²SCAN", "program": "dft", "energy_above_hull_meV_per_atom": 37, "magnetic_order": "ferromagnetic", "kind_of_order_is_decided_in_this_method": false}, "notes_on_the_results": {"notes": ["Another cut of this face gives 1.7 J/m².", "The remaining notes are on the crystal's structure and ground state.", "The crystal lies 37 meV per atom above another structure of this formula, one from OQMD in space group Cmcm.", "DFT often gives a metal weak moments that the real one lacks, so this one's may not be real."]}, "run_times": {"this_property": ["The learned potential PET-OMat, first guess at the structure, which DFT may not use (10 atoms): 11 s on 4 vCPUs (AMD EPYC).", "The learned potential PET-OMat, screening and relaxations of candidate slabs, 3 runs (at most 96 atoms): from 57 s (1 face) to 3.1 min (12 faces) on 16 vCPUs (AMD EPYC), summing to 5.1 min.", "r²SCAN relaxation in a fixed cell, 4 runs (spin-polarised, cell with vacuum): from 91 s (30 atoms, 48 k-points, 6 steps) to 9.9 min (20 atoms, 60 k-points, 5 steps) on 16 vCPUs, summing to 18 min.", "r²SCAN single point, 12 runs (spin-polarised): from 70 s (10 atoms, 1,512 k-points) to 7.5 min (20 atoms, 864 k-points) on 16 vCPUs, summing to 34 min.", "Together these used 15 vCPU-hours.", "These runs were for 4 cuts of its faces together."]}}